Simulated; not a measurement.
{"formula": "Ba5Rh2Ag", "space_group": "I4/mcm", "property": "plasma frequency and Fermi velocity", "method": {"name": "r²SCAN", "program": "The DFT code and BoltzTraP2 26.3.1", "known_error": "In our tests on 28 metals, its plasma frequencies missed the measured ones by 13% in the median and were mostly too high, most of all in the magnets Fe and FeSn, at 1.7 and 2.6 times the measured."}, "notes": ["BoltzTraP2 interpolated the bands from 301 irreducible k-points. The sums over the Fermi surface are at 300 K, without spin–orbit coupling. The plasma frequency is Drude's, unscreened. All electrons are taken to have one mean free path λ, which isn't calculated. Correlations that make electrons heavier are left out."], "structure": {"cell": {"a": 8.514, "c": 15.618}, "sites": [["Ba", "4c", 0, 0, 0], ["Ba", "16l", 0.1638, 0.6638, 0.1287], ["Rh", "8h", 0.3663, 0.8663, 0], ["Ag", "4a", 0, 0, 0.25]], "relaxed_in": "r²SCAN", "starting_structure": "a calculated one from the Alexandria database"}, "values": {"plasma_frequency_eV": 2.04, "rms_fermi_velocity_1e5_m_per_s": 2.55, "resistivity_times_mean_free_path_1e-16_ohm_m2": 33.8, "lowest_plasma_frequency_eV": 1.86, "highest_plasma_frequency_eV": 2.35, "resistivity_times_mean_free_path_along_best_axis_1e-16_ohm_m2": 27.8, "resistivity_times_mean_free_path_along_worst_axis_1e-16_ohm_m2": 38.0}, "ground_state": {"method": "r²SCAN", "program": "dft", "energy_above_hull_meV_per_atom": 13, "magnetic_order": "none"}, "notes_on_the_results": {"notes": ["The plasma frequency is 1.86 eV in the ab plane and 2.35 along c, with a root mean square of 2.04. On their own k-mesh, these sums have 0.87 states per eV and atom at the Fermi level.", "The resistivity times λ is 38.0 × 10⁻¹⁶ Ω m² in the ab plane and 27.8 along c, with a harmonic mean of 33.8."]}, "run_times": {"this_property": ["r²SCAN single point with band energies, 7 runs (16 atoms, 75 k-points): from 7 s (bands at 20 k-points) to 79 s (bands at 320 k-points) on 16 vCPUs, summing to 4.4 min.", "BoltzTraP2, band interpolation and Boltzmann transport, 4 runs (16 atoms, 7 bands): from 2 s (301 irreducible k-points) to 3 s (105 irreducible k-points) on 4 vCPUs (Intel Xeon), summing to 11 s.", "Together these used 71 vCPU-minutes."]}}